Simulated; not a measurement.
{"formula": "TiF3", "space_group": "Cmmm", "property": "magnetic ordering temperature, exchange couplings and magnons", "method": {"name": "r²SCAN+U (U = 1.4 eV on Ti) fit to collinear orders' energies, with a classical Monte Carlo", "program": "The DFT code and UppASD 6.0.2", "known_error": "On oxides and fluorides with a U it was mostly too low, and came within a quarter of the measured ordering temperature for 7 of 9 in our first test but only 1 of 11 in a second, where it gave 0.1 to 2 times the measured one, and it was far too high for a ferromagnetic iodide."}, "notes": ["These values belong to the calculated collinear order, which may well not be the real one, and another order would have others.", "The couplings are from the energies of collinear orders, with the relaxed crystal held. 14 runs were made, in cells of up to 32 atoms. The k-meshes have 24 to 40 points.", "The model leaves out anisotropy, which can hold a collinear order against a small gain.", "The Curie–Weiss temperature is much rougher than an ordering temperature, and can have the wrong sign where couplings compete.", "A coupling's neighbours are the number of such pairs that an atom of its first site has, on average.", "With the same couplings, quantum spins S would have mean-field and Curie–Weiss temperatures (S + 1)/S times as large as these classical ones.", "With a U the couplings and magnons may still be too strong. Classical spins order too low, which can hide that in the temperature.", "The remaining notes are on the crystal's structure and ground state.", "In our tests on five chlorides and bromides, the gap in r²SCAN with a U was up to 1.5 eV too narrow. We have tested no fluoride, whose gap may be several eV too narrow.", "r²SCAN+U can choose the wrong magnetic order, or give one to a crystal that really has none.", "A U can give moments to a compound with one d electron that really has none, as it does the metal SrVO₃, and VO₂, whose ions really pair.", "With a U, an order of the d orbitals can distort a crystal far more than it really does."], "caution": "Some of these results are doubtful; see the notes after them.", "structure": {"cell": {"a": 5.421, "b": 5.709, "c": 3.971}, "sites": [["Ti", "2a", 0, 0, 0], ["F", "2d", 0, 0, 0.5], ["F", "4e", 0.25, 0.25, 0]], "relaxed_in": "r²SCAN+U (U = 1.4 eV on Ti)", "starting_structure": "a calculated one from the Alexandria database"}, "values": {"neel_temperature_K": null, "mean_field_temperature_K": null, "curie_weiss_temperature_K": -69, "model_keeps_the_order": false, "magnon_bandwidth_meV": null, "mean_spins_with_what_they_induce_μB": {"Ti": 1.0}, "chief_couplings": [{"pair": "Ti–Ti", "distance_Å": 3.94, "neighbours": 4, "spins": "half opposed", "J_meV": -0.83}, {"pair": "Ti–Ti", "distance_Å": 3.97, "neighbours": 2, "spins": "opposed", "J_meV": -7.11}, {"pair": "Ti–Ti", "distance_Å": 5.42, "neighbours": 2, "spins": "parallel", "J_meV": -0.08}, {"pair": "Ti–Ti", "distance_Å": 5.71, "neighbours": 2, "spins": "opposed", "J_meV": -0.06}]}, "measured": ["Measured on TiF3 (VF3 type, R-3c): Curie-Weiss temperature -10 K.", "Measured on TiF3 (R-3c): Curie-Weiss temperature -75 K (fit over 150-295 K)."], "ground_state": {"method": "r²SCAN+U", "program": "dft", "energy_above_hull_meV_per_atom": 19, "magnetic_order": "antiferromagnetic"}, "notes_on_the_results": {"notes": ["They are fitted to E = −Σ J e·e over pairs of unit vectors, so a positive J favours parallel spins. There are 7 couplings, out to 7.0 Å, which take in those of longer bonds. Of the couplings, 3 are too small to tell from none, and taken as none. The fit misses the energies by 0.05 meV per spin, where those energies span 18 meV per spin. One of the orders lies 1.6 meV per spin below the calculated order.", "All of one atom's couplings add up to: Ti +14.2 meV. In such a sum each counts as positive where it favours this order. In the model, parallel spins lie 16 meV per spin above this order, with the structure held.", "Cooled in UppASD, the model ends in another collinear order, 1.5 meV per spin below this order. That gain is 17.8% of the cooled state's energy. In that state the Ti–Ti pairs at 3.94 Å that are parallel in this order have a mean cosine of −1.00, and the Ti–Ti pairs at 5.71 Å that are opposed in this order have a mean cosine of +1.00.", "In a classical Monte Carlo (UppASD) the cooled state orders at 33 K, against 67 K in mean field. Since that state isn't the collinear order that was calculated, neither of its temperatures is given as a value.", "The remaining notes are on the crystal's structure and ground state.", "The crystal's relaxation began in space group R-3m with 4 atoms in the primitive cell, and didn't keep that symmetry.", "The crystal lies 19 meV per atom above another structure of this formula, one from the Materials Project in space group C2/c.", "The pattern of the opposed spins is in doubt, since the order that was lowest in rougher runs seems to lack a change of structure by which the ground state gained."]}, "run_times": {"this_property": ["r²SCAN+U single point, 4 runs (16 atoms, 40 k-points, spin-polarised): 19 to 41 s each on 4 vCPUs (Intel Xeon), summing to 2.0 min.", "r²SCAN+U single point, 10 runs (32 atoms, 24 k-points, spin-polarised): 12 to 29 s each on 16 vCPUs, summing to 3.0 min.", "UppASD, classical Heisenberg Monte Carlo temperature scan with the model's ground state (4 spins and 20 couplings per cell, supercells of some thousands of spins): 25 s on 16 vCPUs (Intel Xeon).", "Together these used 62 vCPU-minutes."]}}